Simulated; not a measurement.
{"step": "Al(CH3CH(CH2)CH3)Cl2* → AlCl2* + CH3CH(CH2)CH3*", "abbreviations": {"CH3CH(CH2)CH3": "isobutyl, C4H9"}, "face": "RhAl(110)", "about": "Part of a network of reactions for the thermal atomic layer deposition of RhAl on itself. The slab was cut from the crystal at rev-vdW-DF2's lattice (a = 2.990 Å), and is 6.4 Å thick, with its lowest 50% of atoms held and Al and Rh outermost. In rev-vdW-DF2 it had the lowest surface energy of 8 endings of 5 low-index faces that aren't polar, each in its smallest cell, at chemical potentials midway between those of the film's equilibria with its two neighbouring solids. In rev-vdW-DF2's tests of this slab with Cl, CO and an adatom, a finer k-mesh than the energies' moved an energy of adsorption by up to 0.04 eV (2.3%), a wider cell (where the site was the same) by 0.009 eV (0.5%), and more held layers by 0.06 eV (3.7%), where the percentages are of those energies' mean size.", "method": "Plane-wave PAW DFT in our DFT code. rev-vdW-DF2 made the structures and vibrations, from starts that learned potentials proposed, and r²SCAN+rVV10, optB88-vdW and RPBE are single points on those structures. optB88-vdW is close kin to rev-vdW-DF2, so their agreement shows little, and RPBE has no dispersion, so it binds large fragments too weakly. A star marks what is adsorbed. Each fragment is alone in its cell on a clean face, where a film that grows is crowded and rough. Energies are electronic, with no zero-point energy unless they say so. The slab is Al32Rh32, with its lowest 32 atoms held, in a cell of 1.01 nm² by 25 Å, with a dipole correction. Its k-mesh is 2×2 shifted for structures and 3×3 for energies, which are extrapolated from a Gaussian smearing of 0.2 eV. Each energy had a search for lower electronic states. rev-vdW-DF2's also tested for a magnet, and the other methods have spin only where it found one. Wavenumbers are with the slab held still, so by the reduced mass the stretch of a bond to one of its atoms is too low, by up to about half where that atom is much the lighter. Reactants and products are each at their lowest found, and apart, from runs that aren't among those timed here. Free molecules and solids were relaxed in rev-vdW-DF2 too, in cells and meshes of their own, and each method has one cutoff for them and the slab. Atoms count as bonded within 1.22 times the sum of their covalent radii plus 0.1 Å, and hollows of different stacking aren't told apart.", "search": "The learned potential PET-MAD began 18 scans and 40 guesses with the bonds half made, and refined the lowest, which it also tried at 24 other places. Another learned potential climbed from 32 copies of the lowest tops. DFT tried 5 of the lowest paths, and a lower one may exist. Moves between sites and conformers are taken to be faster than the step. One calculator jumped between all these structures, which is the likely cause of any warning on its trajectory's energy.", "known_errors": ["Against 15 barriers of small molecules on Ru, Rh, Ir and NiAl, derived from measurements (three are those of functionals that match molecular beams, one of them RPBE), the mean absolute error was 0.41 eV (46% of the mean size) in rev-vdW-DF2, 0.50 (55%) in r²SCAN+rVV10, 0.35 (39%) in optB88-vdW and 0.16 (18%) in RPBE. On average rev-vdW-DF2 put the 7 from the gas 0.56 eV (77%) too low, the 5 splittings on the surface 0.29 eV (31%) too low and the 3 recombinations 0.28 eV (22%) too high. In rev-vdW-DF2, 29 differences between them of over 0.2 eV (0.87 on average) were 58% off, and 86% had the right sign. So rev-vdW-DF2 missed our pass mark (0.2 eV and 25%, with differences under 50% off and 85% right in sign). RPBE met it. Trends between faces are barely tested. No measured case had a halogen, a precursor or a large ligand, or was on Mo or a silicide.", "In all 26 whole reactions that were checked against tabulated enthalpies (of metal halides, carbonyls and RuO₄), all four methods put the way from the gaseous precursor to the film too far uphill, by a mean 1.6 to 1.9 eV a molecule (47% to 57% of the mean size). Their spread doesn't show this error, and how it's shared among the steps is unknown.", "A random 162 steps were searched again on PET-MAD alone, about three times as hard and from another seed. In rev-vdW-DF2 its top was over 0.1 eV lower (about 14% of a typical barrier) in 24, and that much higher in 11. Only 10 of the lower ones were converged saddles that lead to the products, and those were at most 0.5 eV lower.", "As a test of the program alone, VASP made r²SCAN+rVV10 single points on the same structures for 1099 steps of smaller fragments without spin. Its barriers differed from our DFT code's by a mean 0.004 eV (0.6% of their mean size), and by at most 0.03."], "outcome": "The top is a saddle that was converged on DFT's forces, with a negative curvature along its mode. DFT relaxations from its two sides gave the structures before and after it. Those could stop at 0.05 eV/Å, so either may be a shelf and no true minimum.", "top_above_the_reactants_eV": {"r²SCAN+rVV10": 0.33, "optB88-vdW": 0.4, "RPBE": 0.41}, "top_above_the_free_molecule_eV": {"r²SCAN+rVV10": -1.94, "optB88-vdW": -1.69, "RPBE": -0.23, "signs": "agree"}, "reaction_energy_eV": {"rev-vdW-DF2": 0.11, "r²SCAN+rVV10": 0.12, "optB88-vdW": 0.17, "RPBE": 0.0, "range": "0.17 eV, of values near zero (0.06 eV without RPBE)", "signs": "too near zero to tell"}, "rates": {"about": "By transition-state theory, at kT/h over the highest in free energy of the top and the two sides, with no tunnelling, diffusion or count of equivalent paths. Where two fragments meet, a constant is per site, and is to be multiplied by both coverages. The adsorbate's atoms vibrate harmonically on a rigid slab, with imaginary modes and those under 50 cm⁻¹ raised to that, which understates the entropy of what is loosely bound.", "°C": [200, 300, 400], "forward": {"rev-vdW-DF2_zero_point_change_to_the_top_eV": -0.03, "rev-vdW-DF2_prefactor_over_the_top_at_300_°C_per_s": "3.3e+12", "log10_rate_constant_per_s": {"rev-vdW-DF2": [9.2, 9.8, 10.2], "r²SCAN+rVV10": [9.4, 9.9, 10.3], "optB88-vdW": [8.6, 9.3, 9.8], "RPBE": [8.5, 9.2, 9.7], "range": [0.9, 0.7, 0.6], "range_without_RPBE": [0.8, 0.6, 0.5]}}, "backward": {"rev-vdW-DF2_zero_point_change_to_the_top_eV": -0.02, "rev-vdW-DF2_prefactor_over_the_top_at_300_°C_per_s": "1.1e+12", "log10_rate_constant_per_s": {"rev-vdW-DF2": [9.7, 10.1, 10.4], "r²SCAN+rVV10": [10.0, 10.4, 10.6], "optB88-vdW": [9.8, 10.2, 10.5], "RPBE": [7.9, 8.6, 9.1], "range": [2.1, 1.8, 1.5], "range_without_RPBE": [0.3, 0.3, 0.2]}}, "from_the_gas": {"about": "Of an ideal gas that is trapped at every collision, and then either leaves or takes this step, on 15 sites a nm².", "collisions_per_site_and_s_at_10_Pa": [6500.0, 5900.0, 5400.0], "log10_chance_per_collision": {"rev-vdW-DF2": [0.0, 0.0, 0.0], "r²SCAN+rVV10": [0.0, 0.0, 0.0], "optB88-vdW": [0.0, 0.0, 0.0], "RPBE": [-3.2, -3.6, -3.8], "range": [3.2, 3.6, 3.8], "range_without_RPBE": [0.0, 0.0, 0.0]}}}, "in_rev-vdW-DF2": {"apart": {"Al(CH3CH(CH2)CH3)Cl2*": "Al to 1 Al and 1 Rh; Cl to 1 Al; Cl to 1 Rh", "AlCl2*": "Al to 2 Al and 2 Rh; Cl to 1 Al", "CH3CH(CH2)CH3*": "C to 1 Rh"}, "along_the_path": {"before": {"eV_against_the_top_on_the_structures_mesh": -0.05, "parting_Al1–C2_Å": 2.5, "bonded": "Al to 2 Al and 2 Rh; C to 1 Rh; H to 1 Rh; Cl to 1 Al"}, "top": {"eV_against_the_top_on_the_structures_mesh": 0.0, "parting_Al1–C2_Å": 3.11, "bonded": "Al to 2 Al and 1 Rh; C to 1 Rh; H to 1 Rh"}, "after": {"eV_against_the_top_on_the_structures_mesh": -0.31, "parting_Al1–C2_Å": 4.92, "bonded": "Al to 2 Al and 2 Rh; C to 1 Rh; H to 1 Rh"}}, "at_the_top": {"bonds_to_the_slab_Å": {"Al1–Rh(s)": [2.36], "Al1–Al(s)": [3.06, 3.17], "C2–Rh(s)": [2.23], "H6–Rh(s)": [1.89]}, "own_bonds_Å": {"C2–C5": 1.54, "C5–H6": 1.16, "C5–C7": 1.52, "C5–C11": 1.53, "Al1–Cl15": 2.17, "Al1–Cl16": 2.14}, "bader_charge_e": 0.25, "bader_charges_e": {"Al1": 2.06, "C2": -0.2, "C5": 0.06, "C7": 0.02, "C11": 0.02, "Cl15": -0.81, "Cl16": -0.81}, "work_function_eV": {"clean": 5.05, "with_it": 5.16}, "d_band_centre_of_the_bonded_atoms_when_clean_eV": -1.61, "largest_move_of_a_slab_atom_Å": 0.24, "wavenumbers_cm-1": "10i 18 46 53 82 86 100 106 119 122 171 223 235 243 306 360 394 453 493 535 595 801 848 921 937 1015 1035 1098 1133 1158 1233 1277 1347 1366 1397 1413 1425 1439 1443 2283 2906 2909 2927 2957 2971 2992 3003 3007", "structure_Å": "Al1 0.00 0.00 2.11; C2 -2.15 -2.25 2.12; H3 -2.92 -1.49 2.36; H4 -1.28 -2.00 2.75; C5 -2.64 -3.63 2.60; H6 -3.06 -4.29 1.74; C7 -1.52 -4.45 3.22; H8 -1.20 -3.98 4.17; H9 -0.62 -4.51 2.58; H10 -1.84 -5.48 3.44; C11 -3.83 -3.50 3.55; H12 -3.53 -2.92 4.44; H13 -4.19 -4.49 3.88; H14 -4.67 -2.97 3.07; Cl15 1.34 -1.33 3.18; Cl16 -1.37 0.95 3.46; Al(s) -2.27 0.60 -0.02; Al(s) 1.22 -1.87 0.02; Rh(s) 0.32 0.58 -0.15; Rh(s) -1.44 -1.94 0.03; Rh(s) -3.12 -4.30 -0.15"}}, "notes": ["No barrier was sought between the gas and its adsorbed state."], "run_times": ["a search for a fragment's poses with the learned potential PET-MAD (80 atoms): 627 s on 16 vCPUs (AMD EPYC).", "a search for a step's saddles with the learned potential PET-MAD (80 atoms): 1,714 s on 16 vCPUs (AMD EPYC).", "rev-vdW-DF2 search for a saddle and its ends in our DFT code, with the learned potential PET-MAD choosing the steps, 2 runs (80 atoms): 377 to 637 s each on 16 vCPUs (AMD EPYC).", "rev-vdW-DF2 relaxation of a slab in our DFT code (64 atoms): 21 s on 16 vCPUs (AMD EPYC).", "rev-vdW-DF2 single point on a slab in our DFT code, with a search for lower electronic states, 3 runs (64 to 80 atoms): 12 to 295 s each on 16 vCPUs (AMD EPYC, Intel Xeon).", "r²SCAN+rVV10 single point on a slab in our DFT code, with a search for lower electronic states, 2 runs (64 to 80 atoms): 72 to 127 s each on 16 vCPUs (AMD EPYC, Intel Xeon).", "optB88-vdW single point on a slab in our DFT code, with a search for lower electronic states, 2 runs (64 to 80 atoms): 21 to 101 s each on 16 vCPUs (AMD EPYC, Intel Xeon).", "RPBE single point on a slab in our DFT code, with a search for lower electronic states, 2 runs (64 to 80 atoms): 18 to 27 s each on 16 vCPUs (AMD EPYC).", "searches for saddles and their ends with a learned potential, and not DFT (80 atoms): 30 s on one shared H100.", "rev-vdW-DF2 force constants of an adsorbate by finite differences in our DFT code, 3 runs (80 atoms): 404 to 1,464 s each on 16 vCPUs (AMD EPYC, Intel Xeon)."]}